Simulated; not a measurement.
{"formula": "Cs2ScTe3", "space_group": "Cmcm", "property": "relaxed structure and formation energy", "method": {"name": "r²SCAN+rVV10", "program": "dft"}, "notes": ["A learned potential took the relaxation's first steps, and DFT finished it. No distortion of lower symmetry was looked for, except any that an order of spins or orbitals brings, so the crystal may be unstable against one.", "The values with spin–orbit coupling rest on a further run, with no atom moved. All the others leave it out.", "The hull is built from a list of measured and predicted phases of these elements, in the same method. Most of those were relaxed by a learned potential and then loosely by DFT, which in a few left the potential's cell as it was.", "In our tests the cohesive energies of 22 transition metals missed by 0.4 eV per atom on average, and a compound carries its elements' errors in proportion.", "The states at the Fermi level are averaged over about 0.1 eV.", "A label such as Te1 counts that element's sites, in the structure's order.", "The formation energy is relative to bcc Cs, hcp Sc (ferromagnetic in r²SCAN+rVV10, unlike the real metal; the moments lower that metal by about 40 meV per Sc atom) and trigonal Te.", "Our list of phases has no other structure of this formula, so none was compared."], "structure": {"cell": {"a": 14.375, "b": 10.712, "c": 6.677}, "sites": [["Cs", "8g", 0.1445, 0.1625, 0.25], ["Sc", "4c", 0, 0.5996, 0.25], ["Te", "4c", 0, 0.8515, 0.25], ["Te", "8e", 0.3539, 0, 0]], "relaxed_in": "r²SCAN+rVV10", "before_relaxation": {"source": "a calculated one from the Open Quantum Materials Database", "space_group": "Cmcm", "cell": {"a": 14.841, "b": 10.833, "c": 6.683}, "sites": [["Cs", "8g", 0.1447, 0.1598, 0.25], ["Sc", "4c", 0, 0.5988, 0.25], ["Te", "4c", 0, 0.8491, 0.25], ["Te", "8e", 0.3573, 0, 0]]}}, "values": {"formation_energy_eV_per_atom": -1.314, "energy_above_hull_meV_per_atom": 44, "cohesive_energy_eV_per_atom": 3.53, "band_gap_eV": 0.0, "states_at_fermi_level_per_eV_per_atom": 0.09, "unenhanced_sommerfeld_coefficient_mJ_per_K2_per_mol_of_atoms": 0.22, "density_g_per_cm3": 4.48, "volume_Å3_per_atom": 42.84, "magnetic_order": "none", "formation_energy_with_spin_orbit_eV_per_atom": -1.309, "band_gap_with_spin_orbit_eV": 0.0, "states_at_fermi_level_with_spin_orbit_per_eV_per_atom": 0.09, "dimensions_of_bonding": 3, "is_polar": false, "nearest_neighbours_Å": {"Sc–Te": 2.7, "Cs–Te": 3.86}, "neighbours": {"Cs": "7 Te (2 at 3.86, 3 at 3.93 and 2 at 3.98 Å)", "Sc": "5 Te (1 at 2.70 and 4 at 2.89 Å) [distorted ScTe₅ square pyramid]", "Te1": "1 Sc at 2.70 Å and 6 Cs at 3.93 Å", "Te2": "2 Sc at 2.89 Å (87° apart), 2 Te at 3.34 Å and 4 Cs (2 at 3.86 and 2 at 3.98 Å)"}, "shortest_distances_of_other_pairs_Å": {"Sc–Sc": 3.96}, "lowest_mixture_of_other_formulas": [{"formula": "CsScTe2", "space_group": "P6_3/mmc", "share_of_atoms": 0.667, "formation_energy_eV_per_atom": -1.485, "structure_is_from": "Alexandria"}, {"formula": "Cs2Te2", "space_group": "Pbam", "share_of_atoms": 0.333, "formation_energy_eV_per_atom": -1.103, "structure_is_from": "the Materials Project"}], "energy_above_that_mixture_meV_per_atom": 44}, "notes_on_the_results": {"notes": ["Through its 5 Te, Sc shares edges with 2 Sc. That count leaves out Cs.", "The relaxed crystal is itself among the listed phases, one from OQMD.", "No lower state came from starting with parallel spins."], "on_the_method": {"known_error": "On compounds with a large volume per atom in our tests, it missed measured formation enthalpies by 0.06 eV per atom and volumes by 1.7% on average. Its competing phases and elements may have used any of our builds. Put on one zero, their energies agreed within 0.13 meV per atom in nine of ten, but about one magnetic run in fifty ended in another state."}}, "run_times": {"relaxation_and_ground_state": ["The learned potential PET-MAD, first guess at the structure, which DFT may not use (12 atoms): 17 s on 4 vCPUs (Intel Xeon).", "r²SCAN+rVV10 single point, 2 runs (12 atoms): 16 s (24 k-points, spin-polarised) and 30 s (72 k-points, light settings) on 4 vCPUs.", "r²SCAN+rVV10 single point, 2 runs (12 atoms, 72 k-points, spin-polarised, light settings): 6 to 12 s each on 16 vCPUs (AMD EPYC).", "r²SCAN+rVV10 relaxation, 2 runs (12 atoms): 10 s (80 k-points, 7 steps) and 15 s (192 k-points, 5 steps) on 16 vCPUs (AMD EPYC).", "r²SCAN+rVV10 single point with band energies (12 atoms, 90 k-points, bands at 102 k-points): 14 s on 16 vCPUs (AMD EPYC).", "r²SCAN+rVV10 single point with density of states (12 atoms, 54 k-points, 432-point k-mesh for the density of states): 13 s on 16 vCPUs (AMD EPYC).", "r²SCAN+rVV10+SOC single point with density of states (12 atoms, 54 k-points, 432-point k-mesh for the density of states): 50 s on 16 vCPUs (AMD EPYC).", "Together these used 36 vCPU-minutes."]}}